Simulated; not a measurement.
{"formula": "Ni2NbSn", "space_group": "Fm-3m", "property": "relaxed structure and ground state", "method": {"name": "r²SCAN+D3", "program": "dft", "in_general": "The crystal is relaxed with density functional theory in a plane-wave PAW code, using r²SCAN+D3, with spin. That is r²SCAN, a meta-GGA functional, with the D3(BJ) correction for dispersion forces. DFT starts from a learned potential's guess (PET-MAD or PET-OMat) where that lies near the starting structure, and from the starting structure too where the guess goes far. A few collinear magnetic orders are tried wherever a moment survives, and the relaxation keeps the starting symmetry unless such an order lowers it. All this is at 0 K, for perfectly ordered crystals, without zero-point energy, spin–orbit coupling or a Hubbard U. D3 adds an attraction between pairs of atoms, whose strength goes by their elements and their numbers of neighbours. It is used with Becke–Johnson damping and without its three-body term. D4 has one, but its pair terms differ too, since they depend on charges and have other fitted numbers. In the binding between layers, chains or molecules, that difference outweighed the triples in about half of 38 crystals that we compared. For some elements the pairs' strength can change abruptly with the number of neighbours, which put steps of up to 75 meV per atom in the energies of their measured crystals as we scaled the cells. Such steps turned up with Cr, Mn, Fe, Co, Ni, Ge, Mo, Tc, Ru, Pd, In, Sn, W, Re, Tl and Pb, though seldom with some of them.", "caveats": ["Grey tin, the reference for Sn, really lies about 0.02 eV per atom below white tin, the metal (Mehl et al., arXiv:2010.07168), and r²SCAN makes that 0.13. So a metal's formation energy can be about 0.1 eV too high for each Sn atom, as our fit to measured intermetallics also finds, with a wide scatter. That changes its energy above competing phases only as far as elemental Sn is one of those competing phases."]}, "notes": ["Grey tin, the reference for Sn, really lies about 0.02 eV per atom below white tin, the metal (Mehl et al., arXiv:2010.07168), and r²SCAN makes that 0.13. So a metal's formation energy can be about 0.1 eV too high for each Sn atom, as our fit to measured intermetallics also finds, with a wide scatter. That changes its energy above competing phases only as far as elemental Sn is one of those competing phases.", "The dispersion term of r²SCAN+D3 can change abruptly with an atom's number of neighbours. As we scaled measured crystals' cells, this put steps of up to 15 meV per atom in the energies of some with Ni, and of up to 6 meV per atom in the energies of some with Sn. We didn't check this crystal or its elements' references for such a step. One could make its cell and energy wrong."], "values": {"volume_Å3_per_atom": 14.31, "density_g_per_cm3": 9.54, "formation_energy_eV_per_atom": -0.226, "band_gap_eV": 0.0, "magnetic_order": "none"}, "structure": {"cell": {"a": 6.118}, "sites": [["Ni", "8c", 0.25, 0.25, 0.25], ["Nb", "4a", 0, 0, 0], ["Sn", "4b", 0.5, 0.5, 0.5]], "relaxed_in": "r²SCAN+D3", "starting_structure": "a measured one from the Crystallography Open Database", "before_relaxation": {"space_group": "Fm-3m", "cell": {"a": 6.179}, "sites": [["Ni", "8c", 0.25, 0.25, 0.25], ["Nb", "4a", 0, 0, 0], ["Sn", "4b", 0.5, 0.5, 0.5]]}}, "measured": ["Measured at an unlisted temperature: a = 6.179 Å (Wernick et al., Materials Letters 2, 90, 1983; COD 1539316). The relaxed volume is 2.9% smaller."], "notes_on_the_results": {"notes": ["Relaxed Ni₂NbSn: space group Fm-3m, 4 atoms in the primitive cell, 14.31 Å³ per atom, 9.54 g/cm³", "Neighbours: Ni has 4 Nb at 2.65 Å, 4 Sn at 2.65 Å and 6 Ni at 3.06 Å. Nb has 8 Ni at 2.65 Å and 6 Sn at 3.06 Å. Sn has 8 Ni at 2.65 Å and 6 Nb at 3.06 Å.", "Formation energy: −0.226 eV per atom, from ferromagnetic fcc Ni (space group Fm-3m), bcc Nb (space group Im-3m) and grey Sn (space group Fd-3m).", "Magnetism: no moments. No lower state came from starting with parallel or opposed spins.", "Band gap (r²SCAN+D3): none, so it is a metal. The density of states at the Fermi level, averaged over about 0.1 eV, is 0.51 per eV per atom."]}, "run_times": {"this_calculation": ["r²SCAN+D3 single point, 7 runs: from 4 s (4 atoms, 8×8×8 k-mesh, light settings) to 15 s (8 atoms, 256 k-points, spin-polarised, light settings) on 4 vCPUs (Intel Xeon), summing to 57 s.", "r²SCAN+D3 relaxation, 2 runs (4 atoms): 9 s (9×9×9 k-mesh, 5 steps) and 11 s (15×15×15 k-mesh, 4 steps) on 4 vCPUs (Intel Xeon).", "r²SCAN+D3 single point with band energies (4 atoms, 9×9×9 k-mesh, bands at 132 k-points): 7 s on 4 vCPUs (Intel Xeon).", "s-dftd3, D3 dispersion energies at several volumes (4 atoms): 1 s on 4 vCPUs (Intel Xeon).", "Together these used 5.7 vCPU-minutes."]}}